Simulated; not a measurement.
{"material": "Li2PdAl", "space_group": "F-43m (216)", "method": "Plane-wave PAW DFT in our DFT code, on a perfect, fully ordered crystal, which may really be disordered, or stable only at another pressure or temperature. The main method, r²SCAN, relaxed it at 0 K within its space group, and searched its primitive cell for a lower electronic or magnetic state. Its Fermi surface is in r²SCAN, PBEsol, LAK (the meta-GGA of Lebeda, Aschebrock and Kümmel), HSE06 and r²SCAN with spin–orbit coupling, all from that structure and any moments, with no further search. Spin–orbit coupling is left out unless it's named. The interpolated bands were cut into sheets at a row of energies, for a thermal mean at 295 K, and Chambers's formula was summed over the electrons' semiclassical orbits on them, without magnetic breakdown. Except in any section on phonons, the scattering isn't calculated. Every state is assumed to have either the same mean free path λ or the same relaxation time, whose size then cancels from the weak-field Hall coefficient.", "definitions": "The Hall tensor R is that of E = (R B) × J, and is negative for electrons. Its mean is a third of its trace. The Hall density is 1/|eR|, from that mean, and counts the carriers only for a single round pocket. ρλ is the resistivity times an equal path, and its mean is that of the mean conductivity. The Hall mobility is the size of the mean R over the mean resistivity, so in an anisotropic metal it mixes directions. It's left out where the anisotropy is extreme, or puts it above the mobility for every choice of axes. The ballistic conductance is per area of the named plane. x lies along a, y in the plane of a and b, and z at right angles to both.", "tests": "Our tests, as shares of a Hall tensor's largest component (or of 0.5e-10 m³/C, if that is more), for assumed scattering: in the main method, finer meshes and sheets moved about 4,000 metals' tensors at 0 K by a median 0.3%, about one in 100 by over 10%, and the worst by 56%. Our own sum over the triangles stands in for the orbits where the usual sheets failed, where ρλ differs over tenfold between directions, or where the tensors at 0 and 295 K lie very far apart. In PBEsol, VASP with BoltzTraP2 repeated 131 cells of up to 8 atoms within a median 2.5% for equal paths and 5% for equal times, though a tenth were over about 20% off, and the worst 73%. The finer settings moved the mean transverse magnetoresistance at 100 T nm by a median 0.3% of itself and up to 20%, where it's over 0.001%. HSE06's k-mesh is twice as coarse as the others', and neither it nor the phonons' meshes were tested.", "lab_check": "Our Hall coefficients missed their lab check, which was fixed beforehand for equal paths. In 15 nonmagnetic compounds at room temperature, two of them silicides and none an aluminide, the main method's differed from the measured ones by a median 59%, with one sign wrong, and 5 of 14 elements' signs were wrong too. For equal times the compounds' differed by 57%, with no sign wrong. With the phonons' own scattering they differed by 39%, with no sign wrong, in the 14 that gave a value. Most of the measurements are of films or were read off figures, and three doubtful ones were left out. Other studies of three of our worst misses, which we looked for only afterwards, differ from those used by up to tenfold and lie nearer to ours, so these figures may overstate our errors up to twofold.", "series": ["Crystals in F-43m with 1 Al, 1+1 Li and 1 X in the primitive cell: Hall coefficients", "Crystals in F-43m with 1+1 Li, 1 Pd and 1 X in the primitive cell: Hall coefficients"], "doubts": ["Some of these results are doubtful; see the notes after them."], "with_the_phonons'_scattering": {"method": "The linearised Boltzmann equation was solved at 295 K, at each functional's own 0 K lattice and without spin–orbit coupling, with harmonic phonons and their couplings from density-functional perturbation theory. It leaves out thermal expansion, anharmonicity, defects and all other scattering. The mean free path is ρλ over the resistivity, averaged over three axes.", "by_method": {"r²SCAN": {"Hall_coefficient_1e-10_m3_C": 0.648, "resistivity_uohm_cm": 7.47, "mean_free_path_nm": 11.0, "Hall_mobility_cm2_V_s": 8.7, "cell_lengths_A": [6.067, 6.067, 6.067]}, "PBEsol": {"Hall_coefficient_1e-10_m3_C": 0.607, "resistivity_uohm_cm": 7.21, "mean_free_path_nm": 11.3, "Hall_mobility_cm2_V_s": 8.4, "cell_lengths_A": [6.035, 6.035, 6.035]}, "RPBE": {"Hall_coefficient_1e-10_m3_C": 0.755, "resistivity_uohm_cm": 7.97, "mean_free_path_nm": 10.7, "Hall_mobility_cm2_V_s": 9.5, "cell_lengths_A": [6.17, 6.17, 6.17]}}, "the_resistivity's_lab_check": "This method missed its lab check. At room temperature the main method differed from the measured phonon-limited resistivities of 10 compounds by a factor of 1.6 on average (7 too low). Studies of one compound can differ by 70%. It differed from 16 less certain values, most of which include defects' resistance, by a factor of 1.9 on average (15 too low)."}, "Hall_coefficient_at_295_K_for_assumed_scattering_1e-10_m3_C": {"r²SCAN": {"equal_mean_free_paths": -0.061, "equal_relaxation_times": 0.482}, "PBEsol": {"equal_mean_free_paths": -0.066, "equal_relaxation_times": 0.489}, "LAK": {"equal_mean_free_paths": -0.045, "equal_relaxation_times": 0.416}, "HSE06": {"equal_mean_free_paths": -0.042, "equal_relaxation_times": 0.423}, "r²SCAN with spin–orbit coupling": {"equal_mean_free_paths": -0.067, "equal_relaxation_times": 0.478}}, "its_mean_for_equal_paths": {"sign": "It's within 0.05e-10 m³/C of zero in at least one method, so its sign is unsure.", "range_across_methods_1e-10_m3_C": 0.025, "as_percent_of_their_mean_size": 44.0, "equal_times_give_the_opposite_sign_in": ["r²SCAN", "PBEsol", "r²SCAN with spin–orbit coupling"]}, "by_band_in_r²SCAN_for_equal_paths": {"about": "The bands near the Fermi level, upwards in energy, but for those with next to no part. Two that a screw axis sticks together on a face of the zone count as one.", "bands": [{"percent_of_the_conductivity": 21.3, "part_of_the_mean_Hall_coefficient_1e-10_m3_C": 0.498}, {"percent_of_the_conductivity": 46.7, "part_of_the_mean_Hall_coefficient_1e-10_m3_C": 0.084}, {"percent_of_the_conductivity": 32.0, "part_of_the_mean_Hall_coefficient_1e-10_m3_C": -0.643}]}, "magnetoresistance": {"about": "The rise of the resistivity in a field, in % and to no finer than 0.001, for equal paths. It depends only on the field times the path. A mean is over fields and currents along x, y and z. These values have no lab check.", "transverse_mean": {"r²SCAN": {"100 T nm": 0.44, "1000 T nm": 18.0}, "PBEsol": {"100 T nm": 0.44, "1000 T nm": 18.0}, "LAK": {"100 T nm": 0.45, "1000 T nm": 18.0}, "HSE06": {"100 T nm": 0.46, "1000 T nm": 18.0}, "r²SCAN with spin–orbit coupling": {"100 T nm": 0.42, "1000 T nm": 18.0}}, "longitudinal_mean": {"r²SCAN": {"100 T nm": 0.18, "1000 T nm": 6.1}, "PBEsol": {"100 T nm": 0.18, "1000 T nm": 6.2}, "LAK": {"100 T nm": 0.17, "1000 T nm": 6.0}, "HSE06": {"100 T nm": 0.17, "1000 T nm": 5.9}, "r²SCAN with spin–orbit coupling": {"100 T nm": 0.17, "1000 T nm": 6.1}}}, "Fermi_surface": {"r²SCAN": {"rho_lambda_1e-16_ohm_m2": 8.25, "mean_speed_1e5_m_s": 9.77, "ballistic_conductance_1e15_S_m2": {"(001)": 0.936, "(110)": 0.887, "(111)": 0.906}}, "PBEsol": {"rho_lambda_1e-16_ohm_m2": 8.26, "mean_speed_1e5_m_s": 9.2, "ballistic_conductance_1e15_S_m2": {"(001)": 0.936, "(110)": 0.886, "(111)": 0.903}}, "LAK": {"rho_lambda_1e-16_ohm_m2": 8.2, "mean_speed_1e5_m_s": 9.89, "ballistic_conductance_1e15_S_m2": {"(001)": 0.941, "(110)": 0.894, "(111)": 0.913}}, "HSE06": {"rho_lambda_1e-16_ohm_m2": 8.17, "mean_speed_1e5_m_s": 10.9, "ballistic_conductance_1e15_S_m2": {"(001)": 0.943, "(110)": 0.896, "(111)": 0.918}}, "r²SCAN with spin–orbit coupling": {"rho_lambda_1e-16_ohm_m2": 8.29, "mean_speed_1e5_m_s": 9.71, "ballistic_conductance_1e15_S_m2": {"(001)": 0.931, "(110)": 0.884, "(111)": 0.903}}}, "at_0_K": {"Hall_coefficient_1e-10_m3_C": {"r²SCAN": {"equal_mean_free_paths": -0.061, "equal_relaxation_times": 0.48}}, "largest_change_of_a_component_with_finer_meshes_and_sheets_in_r²SCAN": {"equal_mean_free_paths": {"1e-10_m3_C": 0.0, "percent_of_the_largest_component": 0.4}, "equal_relaxation_times": {"1e-10_m3_C": 0.0, "percent_of_the_largest_component": 0.0}}}, "copper_calculated_likewise": {"Hall_coefficient_at_295_K_1e-10_m3_C": {"with_the_phonons'_scattering": {"r²SCAN": -0.399, "PBEsol": -0.389, "RPBE": -0.477}, "equal_mean_free_paths": {"r²SCAN": -0.357, "PBEsol": -0.358, "LAK": -0.35, "HSE06": -0.375}, "equal_relaxation_times": {"r²SCAN": -0.452, "PBEsol": -0.453, "LAK": -0.444, "HSE06": -0.472}}, "transverse_magnetoresistance_at_100_T_nm_percent": {"r²SCAN": 0.027, "PBEsol": 0.027, "LAK": 0.027, "HSE06": 0.028}}, "structure_in_r²SCAN": {"conventional_cell": {"lengths_A": [6.0675, 6.0675, 6.0675], "angles_deg": [90.0, 90.0, 90.0]}, "primitive_vectors_A": [[0.0, 3.0337, 3.0337], [3.0337, 0.0, 3.0337], [3.0337, 3.0337, 0.0]], "fractional_sites": [["Li", 0.0, 0.0, 0.0], ["Li", 0.25, 0.25, 0.25], ["Pd", 0.5, 0.5, 0.5], ["Al", 0.75, 0.75, 0.75]]}, "notes_on_the_results": {"doubts": ["The mean Hall coefficient's sign depends on the scattering: r²SCAN's for equal paths is the opposite of that for equal times and the phonons' own scattering in r²SCAN, PBEsol and RPBE, and so may be wrong.", "In r²SCAN its bands' parts of the mean Hall coefficient for equal paths nearly cancel, so unequal scattering could change even its sign."]}, "run_times": ["r²SCAN relaxation of the crystal, with a search for lower electronic states, in our DFT code (4 atoms): 15 s on 32 vCPUs (AMD EPYC).", "r²SCAN Fermi sheets at 295 K, with their orbits in a magnetic field, in our DFT code (4 atoms): 92 s on 16 vCPUs (AMD EPYC).", "r²SCAN Fermi sheets at 0 K, with their orbits in a magnetic field, in our DFT code, 2 runs (4 atoms): 11 to 39 s each on 16 vCPUs (AMD EPYC, Intel Xeon).", "PBEsol Fermi sheets at 295 K, with their orbits in a magnetic field, in our DFT code (4 atoms): 77 s on 16 vCPUs (Intel Xeon).", "LAK Fermi sheets at 295 K, with their orbits in a magnetic field, in our DFT code (4 atoms): 69 s on 16 vCPUs (AMD EPYC).", "HSE06 Fermi sheets at 295 K, with their orbits in a magnetic field, in our DFT code (4 atoms): 133 s on 16 vCPUs (AMD EPYC 9755).", "r²SCAN with spin–orbit coupling Fermi sheets at 295 K, with their orbits in a magnetic field, in our DFT code (4 atoms): 183 s on 16 vCPUs (AMD EPYC 9755).", "r²SCAN phonons and their Hall coefficient, in our DFT code (4 atoms): 888 s on 32 vCPUs (AMD EPYC 9755).", "PBEsol relaxation of the crystal, with a search for lower electronic states, in our DFT code (4 atoms): 12 s on 32 vCPUs (AMD EPYC).", "PBEsol phonons and their Hall coefficient, in our DFT code (4 atoms): 365 s on 32 vCPUs (Intel Xeon).", "RPBE relaxation of the crystal, with a search for lower electronic states, in our DFT code (4 atoms): 27 s on 32 vCPUs (AMD EPYC).", "RPBE phonons and their Hall coefficient, in our DFT code (4 atoms): 289 s on 32 vCPUs (AMD EPYC)."]}